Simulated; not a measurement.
{"formula": "Na3Rh3PuS8", "space_group": "R-3m", "property": "effective masses", "method": {"name": "r²SCAN without spin–orbit coupling or phonons, as the bare bands' conductivity masses, averaged over each edge's carriers at 300 K", "program": "The DFT code and BoltzTraP2 26.3.1"}, "notes": ["A carrier's mass is the harmonic mean over directions.", "The distance to the next band is the least at one k-point, among the states within 0.1 eV of the edge.", "The masses are averaged over magnetic domains.", "The moments are held in their order, which a real crystal may have lost at 300 K. Another order, even of nearly the same energy, can halve or double a heavy mass.", "In reality an actinide's 5f bands are much changed by spin–orbit coupling and by correlation, which are left out, so the figures for any edge that is made of them are only a rough guide.", "The remaining notes are on the crystal's structure and ground state.", "A partly filled 5f shell has several states in r²SCAN, and a calculation can end in one that is up to 0.1 eV per atom above the lowest, with another gap and another ranking of the magnetic orders.", "r²SCAN puts the filled 5f levels of plutonium too high and the empty ones too low, so the real gap may be much wider than r²SCAN's.", "r²SCAN can choose the wrong magnetic order, or give one to a crystal that really has none."], "caution": "Some of these results are doubtful; see the notes after them.", "structure": {"cell": {"a": 7.136, "c": 19.771}, "sites": [["Na", "9d", 0.5, 0, 0.5], ["Rh", "9e", 0.5, 0, 0], ["Pu", "3a", 0, 0, 0], ["S", "6c", 0, 0, 0.2719], ["S", "18h", 0.1511, 0.8489, 0.5952]], "relaxed_in": "r²SCAN", "starting_structure": "a calculated one from the Alexandria database"}, "values": {"electron_mass_mₑ": 1.1, "electron_masses_by_direction_mₑ": {"in the ab plane": 0.83, "along c": 2.5}, "electron_density_of_states_mass_mₑ": 1.0, "effective_density_of_conduction_states_at_300_K_per_cm3": 2.7e+19, "distance_to_the_next_conduction_band_of_its_spin_eV": 0.07, "hole_mass_mₑ": 8.9, "hole_masses_by_direction_mₑ": {"in the ab plane": 7.4, "along c": 15}, "hole_density_of_states_mass_mₑ": 6.9, "effective_density_of_valence_states_at_300_K_per_cm3": 4.6e+20, "distance_to_the_next_valence_band_of_its_spin_eV": 0.2}, "ground_state": {"method": "r²SCAN", "program": "dft", "energy_above_hull_meV_per_atom": 56, "magnetic_order": "antiferromagnetic"}, "notes_on_the_results": {"notes": ["The gap of these bands, 0.63 eV, is well under HSE06's, 1.69, so their edges may be other states than the real ones, or have other shapes.", "The magnetic cell is twice as large as the crystal's primitive cell. That folds the bands, so the next band can be the same one, brought from another wavevector.", "The remaining notes are on the crystal's structure and ground state.", "The ground state's moments on plutonium are the spins alone, without the orbital moments that spin–orbit coupling brings. The real moments on plutonium, and their order, may be quite different, or they may vanish.", "The ground state's band edges weren't searched for again with spin–orbit coupling, so its gap with that may be too wide."], "on_the_method": {"known_error": "We have no test on magnets or on bands as narrow as its holes', whose masses depend strongly on the functional, and whose real carriers often hop as small polarons."}}, "run_times": {"this_property": ["r²SCAN single point with band energies, 5 runs (30 atoms, 72 k-points, spin-polarised): from 95 s (bands at 165 k-points) to 17 min (bands at 227 k-points) on 16 vCPUs, summing to 34 min.", "BoltzTraP2, band interpolation and Boltzmann transport (30 atoms, 22 bands, 385 irreducible k-points): 4 s on 4 vCPUs (AMD EPYC).", "Together these used 8.9 vCPU-hours."]}}